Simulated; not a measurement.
{"formula": "Ba7In3N2", "space_group": "Cmmm", "property": "orbital make-up of the electronic states", "method": {"name": "r²SCAN, with Löwdin's projections of the states", "program": "our DFT code", "known_error": "In our tests on 61 crystals, our DFT code and VASP agreed within 0.05 eV on a centre and 1 point on a share nine times in ten, but another choice of orbitals often changes a share by 10 to 60% of itself, and typically moves a centre by 0.1 eV, or by 0.3 for an early metal's d and 0.7 for a metal's p."}, "notes": ["Our DFT code projects the states on free atoms' orbitals, made orthogonal by Löwdin's method, and our own script averages over energy, so counts and shares are approximate.", "A shell's centre is the mean energy of the middle 80% of its filled states, over all its element's atoms, and its marks are the means around their 10% and 90% points. Its count includes its share of the bonds, so a formally empty shell has one too.", "What a shell has below the lowest energy that is counted, as in the 2s bands of N, O and F, is left out, so its count can be short.", "Energies are from the Fermi level, and states are counted down to −12 eV, or −17 for Ba 5p and In 5s. A shell may have gaps between its marks, so its centre is a mean and needn't be a level. Weight in a distant band can pull a mark far out, and the centre too.", "Densities of states are of both spins, and are converged to about 5%, except beside narrow peaks and in dips. Those at the Fermi level are averaged over about 0.1 eV, so beside a steep edge they take in its tail.", "The rest of the states lies in shells that aren't named, such as most elements' outer s, or in no orbital, as between the atoms. Most metals' empty p shells aren't projected on, so their neighbours' counts and shares take in part of that weight.", "The empty d shell of Ba is projected on for the shares, and not for the counts.", "The d shell of Ba is wide enough to take in part of the neighbours' states, so its weight at the Fermi level can be too high.", "These states are calculated without spin–orbit coupling, which would split Ba 5p and In 5p.", "The remaining notes are on the crystal's structure and ground state.", "r²SCAN can give a metal moments that are too large, or that the real one lacks, and can choose the wrong order."], "caution": "The crystal's structure or ground state is in some doubt; see the notes after the results.", "structure": {"cell": {"a": 5.371, "b": 27.588, "c": 5.674}, "sites": [["Ba", "2a", 0, 0, 0], ["Ba", "4i", 0, 0.1996, 0], ["Ba", "4i", 0, 0.4039, 0], ["Ba", "4j", 0, 0.1082, 0.5], ["In", "2c", 0.5, 0, 0.5], ["In", "4j", 0, 0.2868, 0.5], ["N", "4i", 0, 0.1097, 0]], "relaxed_in": "r²SCAN", "starting_structure": "a calculated one from the Alexandria database"}, "values": {"filled_shells": {"Ba 5p": {"electrons_per_atom": 6.0, "centre_eV": -13.78, "lower_mark_eV": -14.5, "upper_mark_eV": -12.9}, "In 5s": {"electrons_per_atom": 1.6, "centre_eV": -4.83, "lower_mark_eV": -5.9, "upper_mark_eV": -3.6}, "In 5p": {"electrons_per_atom": 2.8, "centre_eV": -0.79, "lower_mark_eV": -2.3, "upper_mark_eV": -0.2}, "N 2p": {"electrons_per_atom": 4.7, "centre_eV": -1.47, "lower_mark_eV": -2.2, "upper_mark_eV": -0.8}}, "states_at_the_fermi_level_per_eV_per_atom": 0.42, "mean_states_per_eV_per_atom_in_ranges_from_the_fermi_level": {"−1.5 to 0 eV": 0.9, "−0.3 to 0 eV": 0.51, "0 to 0.3 eV": 0.62, "0 to 1.5 eV": 0.47}, "shares_at_the_fermi_level_percent": {"In 5p": 47, "Ba 5d": 40, "N 2p": 3, "In 5s": 1, "the rest": 9}, "states_at_the_fermi_level_per_eV_per_atom_of_its_element": {"Ba 5d": 0.29, "In 5s": 0.016, "In 5p": 0.79, "N 2p": 0.071}}, "ground_state": {"method": "r²SCAN", "program": "our DFT code", "energy_above_hull_meV_per_atom": 35, "magnetic_order": "antiferromagnetic"}, "notes_on_the_results": {"notes": ["Within 1.5 eV of the Fermi level the density of states, per eV and atom and averaged over about 0.1 eV, is highest (1.20) at −0.80 eV. It stays above half of that from −2.23 to −0.23 eV, which reaches beyond those 1.5 eV. Within 1.5 eV of the Fermi level it is lowest (0.083) at +0.55 eV.", "The remaining notes are on the crystal's structure and ground state.", "In its magnetic order, a distortion strains the crystal by up to 0.5% and shifts atoms by up to 0.06 Å, which is averaged out in the structure that is given."]}, "run_times": {"this_property": ["Our DFT code, r²SCAN single point with density of states, 2 runs (24 atoms, 72 k-points, 420-point k-mesh for the density of states, spin-polarised): 13 min each on 16 vCPUs (AMD EPYC).", "Of these, the runs added for the analysis of the shells (methods run: r²SCAN) used 3.3 vCPU-hours.", "Of these, the runs added for the analysis of the Fermi level (methods run: r²SCAN) used 3.4 vCPU-hours.", "A calculation may also rest on runs that weren't added for it."]}}